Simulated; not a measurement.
{"formula": "BiOI", "space_group": "P4/nmm", "property": "the phonon spectrum, its stability, and the vibrational entropy and zero-point energy", "method": {"name": "harmonic phonons, starting from the crystal as relaxed in r²SCAN+rVV10", "program": "dft", "settings": {"functional": "r2SCAN"}, "run_in": "r²SCAN+rVV10", "as_run": ["Harmonic phonons with r²SCAN+rVV10, by frozen waves at 7 distinct wavevectors, interpolated by phonopy from a superlattice that is at least 11 Å across. The LO–TO splitting is from Born charges and ε∞ found by perturbation theory with r²SCAN."], "by_quantity": ["standard entropy: r²SCAN+rVV10, harmonic, at 298 K", "heat capacity: r²SCAN+rVV10, harmonic, at constant volume, at 298 K", "highest phonon at Γ without LO–TO splitting: r²SCAN+rVV10, harmonic"], "in_general": "Force constants come from frozen waves, after relaxing the crystal again if the functional is another, and the LO–TO splitting from Born charges. Anharmonicity is left out, so a structure that heat keeps stable can have imaginary modes. Soft modes depend strongly on the cell, and therefore on the functional. Nine in ten simple crystals' entropies lie within 6% of measured ones (76 tests; CRC Handbook; Robie and Hemingway, 1995). The DFT code gives the forces and Born charges. Our own scripts find the force constants and frequencies at the calculated wavevectors. phonopy interpolates between them, and the scripts sum over its modes."}, "notes": ["Harmonic phonons with r²SCAN+rVV10, by frozen waves at 7 distinct wavevectors, interpolated by phonopy from a superlattice that is at least 11 Å across. The LO–TO splitting is from Born charges and ε∞ found by perturbation theory with r²SCAN.", "Dispersion: every mode's frequency in cm⁻¹ along three lines from Γ, in the reciprocal axes of the conventional cell, up to the wave that doubles the primitive cell. A point with * is interpolated. At ζ = 0 the modes have the field of a long wave along that line."], "values": {"has_no_imaginary_phonon_by_r²SCAN+rVV10": true, "lowest_optical_phonon_at_Γ_(negative_if_imaginary)_by_r²SCAN+rVV10_in_cm⁻¹": 46, "highest_phonon_at_Γ_without_the_LO_shift_by_r²SCAN+rVV10_in_cm⁻¹": 448, "lowest_phonon_among_the_waves_that_double_the_cell_(negative_if_imaginary)_by_r²SCAN+rVV10_in_cm⁻¹": 15, "most_imaginary_phonon_(negative_or_0_if_there_is_none)_by_r²SCAN+rVV10_in_cm⁻¹": 0, "top_of_the_phonon_spectrum_by_r²SCAN+rVV10_in_cm⁻¹": 497, "mean_phonon_frequency_by_r²SCAN+rVV10_in_cm⁻¹": 174, "ratio_of_the_lowest_phonon_gap's_upper_edge_to_its_lower_(1_if_there_is_no_gap)_by_r²SCAN+rVV10": 1.49, "zero-point_energy_by_r²SCAN+rVV10_in_meV_per_atom": 32.3, "vibrational_entropy_at_298_K_by_r²SCAN+rVV10_in_J/(K·mol_of_atoms)": 38.1, "harmonic_heat_capacity_at_298_K_by_r²SCAN+rVV10_in_J/(K·mol_of_atoms)": 22.9}, "structure": {"origin_choice": 2, "cell": {"a": 3.99, "c": 9.239}, "sites": [["Bi", "2c", 0.25, 0.25, 0.1319], ["O", "2a", 0.75, 0.25, 0], ["I", "2c", 0.25, 0.25, 0.6689]], "relaxed_in": "r²SCAN+rVV10", "starting_structure": "a measured one from the Crystallography Open Database"}, "notes_on_the_results": {"notes": ["Stability: no mode is imaginary at the wavevectors that were calculated, and the interpolation finds none between them, though it can miss a weak instability to a uniform strain.", "At Γ the optical modes are at 46 (×2), 59 (×2), 65 (×2), 90, 96, 155, 246 (×2), 366, 402 (×2) and 448 cm⁻¹. That is without the field of a longitudinal wave, with which the highest is 497 cm⁻¹. No mode elsewhere is higher.", "On the zone's boundary, where a wave doubles the cell, the lowest mode at each point is 15 cm⁻¹ at Z, 56 cm⁻¹ at R, 56 cm⁻¹ at X, 64 cm⁻¹ at M and 65 cm⁻¹ at A. The softest has 75% of its kinetic energy on Bi and 20% on I, and moves the atoms mostly perpendicular to c. Bi moves furthest.", "Branches, with each element's share of their kinetic energy: 12 from 0 to 155 cm⁻¹ (50% I, 49% Bi); 6 from 232 to 497 cm⁻¹ (98% O). The gap between them is 77 cm⁻¹ wide, and the frequency of its upper edge is 1.49 times that of its lower edge.", "The mean frequency is 174 cm⁻¹. By element it is 91 for Bi, 352 for O and 79 for I. At 298 K the root-mean-square displacement along one axis, averaged over all directions, is 0.102 Å for Bi, 0.096 Å for O and 0.112 Å for I. The displacements are rough, since they rest on long waves that slide layers, chains or molecules past one another.", "The zero-point energy is 32.3 meV per atom, and the vibrational free energy, with it, is −34 meV per atom at 298 K, −182 at 600 K and −437 at 1000 K. At 298 K the entropy is 38.1 and the heat capacity at constant volume 22.9 J/(K·mol of atoms), which is 92% of 3R. These leave out anharmonicity and thermal expansion.", "Along (ζ, 0, 0), ζ = 0: 0 (×3), 46, 59 (×2), 65 (×2), 90, 93, 96, 155, 246, 366, 392, 402 (×2), 448; ζ = 1/8*: 14, 17, 36, 47, 61, 65, 67, 75, 82, 98, 102, 149, 252, 356, 397, 402, 402, 435; ζ = 1/4*: 32, 34, 51, 62, 62, 65, 78, 78, 80, 109, 115, 139, 271, 343, 378, 397, 406, 415; ζ = 3/8*: 47, 50, 58, 60, 66, 66, 78, 83, 86, 101, 135, 141, 306, 341, 357, 379, 396, 398; ζ = 1/2: 56 (×2), 62 (×2), 64 (×2), 81 (×2), 92 (×2), 144 (×2), 346 (×2), 347 (×2), 389 (×2).", "Along (ζ, ζ, 0), ζ = 0: as above; ζ = 1/8*: 22, 28, 48, 53, 67 (×2), 70, 78, 81, 97, 106, 145, 240, 362, 391, 397, 404, 431; ζ = 1/4*: 47, 48, 69, 71, 72, 78, 79, 81, 98, 103, 113, 144, 232, 347, 348, 352, 416, 436; ζ = 3/8*: 59, 60, 76, 81, 83, 85, 90, 90, 91, 94, 141, 152, 241, 294, 309, 320, 435, 446; ζ = 1/2: 64 (×2), 81 (×2), 88 (×2), 89 (×2), 94 (×2), 154 (×2), 259 (×2), 297 (×2), 448 (×2).", "Along (0, 0, ζ), ζ = 0: 0 (×3), 46 (×2), 59 (×2), 65 (×2), 90, 107, 155, 246 (×2), 366, 402 (×2), 497; ζ = 1/8*: 6 (×2), 9, 47 (×2), 59 (×2), 65 (×2), 88, 108, 155, 246 (×2), 366, 402 (×2), 497; ζ = 1/4*: 11 (×2), 17, 48 (×2), 58 (×2), 65 (×2), 85, 110, 155, 247 (×2), 366, 402 (×2), 497; ζ = 3/8*: 14 (×2), 22, 50 (×2), 56 (×2), 65 (×2), 82, 112, 155, 247 (×2), 366, 402 (×2), 497; ζ = 1/2: 15 (×2), 24, 51 (×2), 55 (×2), 64 (×2), 80, 112, 155, 247 (×2), 366, 402 (×2), 497."]}, "run_times": {"this_calculation": ["r²SCAN+rVV10 single point, 7 runs (6 atoms, 144 k-points): 20 to 42 s each on 4 vCPUs (Intel Xeon), summing to 4.5 min.", "r²SCAN+rVV10 single point, 19 runs: from 7 s (12 atoms, 72 k-points) to 27 s (24 atoms, 36 k-points) on 16 vCPUs, summing to 4.1 min.", "r²SCAN DFPT permittivity and Born charges with their ground state (6 atoms, 100 k-points, further k-points of its own for the field's response): 31 s on 4 vCPUs (AMD EPYC).", "phonopy, phonon spectrum and thermal properties from given force constants (6 atoms): 2 s on 4 vCPUs (Intel Xeon).", "phonopy, phonon dispersion from given force constants (6 atoms): 2 s on 4 vCPUs (Intel Xeon).", "Together these used 86 vCPU-minutes."]}}